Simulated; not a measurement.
{"formula": "Mg4Ag5Ga2", "space_group": "P2/m", "property": "orbital make-up of the electronic states", "method": {"name": "r²SCAN, with Löwdin's projections of the states", "program": "our DFT code", "known_error": "In our tests on 61 crystals, our DFT code and VASP agreed within 0.05 eV on a centre and 1 point on a share nine times in ten, but another choice of orbitals often changes a share by 10 to 60% of itself, and typically moves a centre by 0.1 eV, or by 0.3 for an early metal's d and 0.7 for a metal's p."}, "notes": ["Our DFT code projects the states on free atoms' orbitals, made orthogonal by Löwdin's method, and our own script averages over energy, so counts and shares are approximate.", "A shell's centre is the mean energy of the middle 80% of its filled states, over all its element's atoms, and its marks are the means around their 10% and 90% points. Its count includes its share of the bonds, so a formally empty shell has one too.", "Energies are from the Fermi level, and states are counted down to −12 eV, or −17 for Ga 4s and Ga 4p. A shell may have gaps between its marks, so its centre is a mean and needn't be a level. Weight in a distant band can pull a mark far out, and the centre too.", "Densities of states are of both spins, and are converged to about 5%, except beside narrow peaks and in dips. Those at the Fermi level are averaged over about 0.1 eV, so beside a steep edge they take in its tail."], "caution": "Some of these results are doubtful; see the notes after them.", "values": {"filled_shells": {"Ag 4d": {"electrons_per_atom": 9.9, "centre_eV": -5.25, "lower_mark_eV": -6.1, "upper_mark_eV": -4.2}, "Ga 4s": {"electrons_per_atom": 1.4, "centre_eV": -6.59, "lower_mark_eV": -9.9, "upper_mark_eV": -1.7}, "Ga 4p": {"electrons_per_atom": 3.0, "centre_eV": -3.44, "lower_mark_eV": -7.4, "upper_mark_eV": -0.8}}, "states_at_the_fermi_level_per_eV_per_atom": 0.26, "mean_states_per_eV_per_atom_in_ranges_from_the_fermi_level": {"−1.5 to 0 eV": 0.28, "−0.3 to 0 eV": 0.25, "0 to 0.3 eV": 0.25, "0 to 1.5 eV": 0.3}, "shares_at_the_fermi_level_percent": {"Ga 4p": 23, "Ag 4d": 6, "Ga 4s": 5, "the rest": 66}, "states_at_the_fermi_level_per_eV_per_atom_of_its_element": {"Ag 4d": 0.036, "Ga 4s": 0.067, "Ga 4p": 0.33}}, "structure": {"cell": {"a": 7.15, "b": 3.075, "c": 9.109, "beta": 93.86}, "sites": [["Mg", "2m", 0.2163, 0, 0.566], ["Mg", "2m", 0.3253, 0, 0.109], ["Ag", "1b", 0, 0.5, 0], ["Ag", "2n", 0.0687, 0.5, 0.3084], ["Ag", "2n", 0.3146, 0.5, 0.8374], ["Ga", "2n", 0.4381, 0.5, 0.366]], "relaxed_in": "r²SCAN", "starting_structure": "a calculated one from the Alexandria database"}, "ground_state": {"method": "r²SCAN", "program": "our DFT code", "energy_above_hull_meV_per_atom": 50, "magnetic_order": "none"}, "notes_on_the_results": {"notes": ["Within 1.5 eV of the Fermi level the density of states, per eV and atom and averaged over about 0.1 eV, is highest (0.34) at +0.50 eV. Within 1.5 eV of the Fermi level it is lowest (0.24) at −0.10 eV.", "The rest of the states lies in shells that aren't named, such as most elements' outer s, or in no orbital, as between the atoms. At the Fermi level it is so large that the named shells are a poor description. Most metals' empty p shells aren't projected on, so their neighbours' counts and shares take in part of that weight."]}, "run_times": {"this_property": ["Our DFT code, r²SCAN single point with density of states (11 atoms, 240 k-points, 1,512-point k-mesh for the density of states): 70 s on 16 vCPUs (Intel Xeon)."]}}